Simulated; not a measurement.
{"formula": "BaMgCr2O8", "space_group": "P-3m1", "property": "electric field gradients and quadrupole couplings", "method": {"name": "r²SCAN", "program": "dft", "known_error": "In our tests on 74 crystals, 83 quadrupole couplings of various elements lay typically 10% from the measured ones, and within 25% four times in five, though small ones can be far off."}, "notes": ["The gradients are for atoms at rest. Vzz is the tensor's principal value of largest size. A coupling is the size of eQVzz/h, for the isotope's tabulated quadrupole moment Q (Stone, IAEA, INDC(NDS)-0833, 2021). A site's number counts its element's sites in the structure's order.", "The remaining notes are on the crystal's structure and ground state.", "In a chromate or an alkali metal's vanadate, the gap in r²SCAN can be too wide, as four were by 15 to 23% in our tests."], "values": {"sites": {"Ba": {"Vzz_1e21_V_per_m2": -16.2, "asymmetry": 0.0, "isotope": "137Ba", "quadrupole_coupling_size_MHz": 92.3, "highest_NQR_line_MHz": 46.2}, "Mg": {"Vzz_1e21_V_per_m2": -0.55, "asymmetry": 0.0, "Vzz_axis": "along c", "isotope": "25Mg", "quadrupole_coupling_size_MHz": 2.66, "highest_NQR_line_MHz": 0.798}, "Cr": {"Vzz_1e21_V_per_m2": 1.65, "asymmetry": 0.0, "isotope": "53Cr", "quadrupole_coupling_size_MHz": 5.97, "highest_NQR_line_MHz": 2.99}, "O1": {"Vzz_1e21_V_per_m2": 2.89, "asymmetry": 0.0, "isotope": "17O", "quadrupole_coupling_size_MHz": 1.79, "highest_NQR_line_MHz": 0.537}, "O2": {"Vzz_1e21_V_per_m2": 3.59, "asymmetry": 0.04, "isotope": "17O", "quadrupole_coupling_size_MHz": 2.22, "highest_NQR_line_MHz": 0.667}}}, "structure": {"cell": {"a": 5.441, "c": 7.231}, "sites": [["Ba", "1a", 0, 0, 0], ["Mg", "1b", 0, 0, 0.5], ["Cr", "2d", "1/3", "2/3", 0.2488], ["O", "2d", "1/3", "2/3", 0.0237], ["O", "6i", 0.1681, 0.8319, 0.3195]], "relaxed_in": "r²SCAN", "starting_structure": "a calculated one from the Alexandria database"}, "ground_state": {"method": "r²SCAN", "program": "dft", "energy_above_hull_meV_per_atom": 5, "magnetic_order": "none"}, "run_times": {"this_property": ["r²SCAN single point with electric field gradients (12 atoms, 240 k-points): 12 s on 4 vCPUs (AMD EPYC)."]}}